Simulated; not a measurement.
{"series": "Metals at charge +2 in amorphous TiSi₂O₆", "what_changes": "the metal", "about": "These values are gathered from the members' own records, and the series may have further members that aren't given here. A pair of members is compared in the methods that have both. The methods disagree on it if two put it in opposite orders, each by more than any stated margin, and it's otherwise too close to tell if one is within that margin. Signs are counted likewise. A percentage is null where the mean size is within the margin. Agreement between methods doesn't show that they're right.", "quantities": [{"quantity": "the barrier to moving 10 Å from the lowest site, in eV", "methods_and_checks": ["Plane-wave PAW DFT, at Γ, as means over one to four periodic amorphous cells. The cells were quenched by a learned potential, or built by bond switching with an assumed chemistry and annealed by one, and then relaxed by DFT. r²SCAN found the structures. The other methods are single points at its lowest sites and its one or two highest tops, and may themselves prefer others. DD-PBE0 is PBE0 with 1/ε∞ of exact exchange. The guest is one added atom, and a charge is the whole cell's. The barriers missed their check, as singly charged ions' barriers in SiO₂ and As₂Se₃ were about a quarter too low, and most other films and charges are unchecked. Cells scatter by about 20%, and barriers over 2.8 eV are usually too high, as lower chains are missed."], "members": [{"member": "Be", "r²SCAN+rVV10": 2.07, "HSE06": 2.22, "DD-PBE0": 2.29}, {"member": "Ca", "r²SCAN": 1.36, "r²SCAN+rVV10": 1.38, "PBEsol": 1.32, "HSE06": 1.33, "DD-PBE0": 1.38}, {"member": "V", "note": "Some have doubts on their state or path.", "r²SCAN": 1.93, "r²SCAN+rVV10": 1.95, "PBEsol": 2.11}, {"member": "Cr", "note": "Some have doubts on their state or path.", "r²SCAN": 1.58, "r²SCAN+rVV10": 1.57, "PBEsol": 1.51, "HSE06": 1.73}, {"member": "Mn", "r²SCAN": 1.58, "r²SCAN+rVV10": 1.6, "PBEsol": 1.6, "HSE06": 1.54, "DD-PBE0": 1.69}, {"member": "Fe", "r²SCAN": 1.59, "r²SCAN+rVV10": 1.61, "DD-PBE0": 1.72}, {"member": "Co", "r²SCAN+rVV10": 1.48, "PBEsol": 1.38}, {"member": "Ni", "r²SCAN": 1.59, "r²SCAN+rVV10": 1.58, "PBEsol": 1.49, "HSE06": 1.61, "DD-PBE0": 1.66}, {"member": "Zn", "r²SCAN": 1.49, "r²SCAN+rVV10": 1.51, "PBEsol": 1.4, "DD-PBE0": 1.6}, {"member": "Ge", "r²SCAN": 2.44, "r²SCAN+rVV10": 2.41, "PBEsol": 2.31, "HSE06": 2.46, "DD-PBE0": 2.54}, {"member": "Sr", "r²SCAN+rVV10": 1.52, "PBEsol": 1.34, "HSE06": 1.61, "DD-PBE0": 1.66}, {"member": "Mo", "note": "Some have doubts on their state or path.", "r²SCAN": 2.42, "r²SCAN+rVV10": 2.44, "PBEsol": 2.39, "HSE06": 2.38, "DD-PBE0": 2.61}, {"member": "Ru", "note": "Some have doubts on their state or path.", "r²SCAN+rVV10": 2.11, "PBEsol": 2.26, "HSE06": 2.08, "DD-PBE0": 2.08}, {"member": "Cd", "note": "Some have doubts on their state or path.", "r²SCAN": 1.57, "r²SCAN+rVV10": 1.57, "PBEsol": 1.57, "HSE06": 1.61, "DD-PBE0": 1.75}, {"member": "Sn", "note": "Some have doubts on their state or path.", "r²SCAN+rVV10": 1.61, "HSE06": 1.71, "DD-PBE0": 1.8}, {"member": "Ba", "note": "Some have doubts on their state or path.", "r²SCAN": 2.42, "r²SCAN+rVV10": 2.38, "PBEsol": 2.05, "HSE06": 2.52, "DD-PBE0": 2.59}, {"member": "W", "note": "Some have doubts on their state or path.", "r²SCAN": 4.1, "r²SCAN+rVV10": 4.13, "PBEsol": 4.22, "HSE06": 4.19, "DD-PBE0": 4.4}, {"member": "Re", "note": "Some have doubts on their state or path.", "r²SCAN": 2.97, "r²SCAN+rVV10": 2.99, "PBEsol": 3.22, "HSE06": 2.97, "DD-PBE0": 3.09}, {"member": "Os", "r²SCAN": 2.91, "r²SCAN+rVV10": 2.92, "PBEsol": 2.89, "HSE06": 2.9, "DD-PBE0": 2.98}, {"member": "Pb", "r²SCAN": 1.93, "r²SCAN+rVV10": 1.88, "PBEsol": 1.71, "HSE06": 2.11, "DD-PBE0": 2.2}]}]}